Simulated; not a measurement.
{"formula": "Zr3Al3Si2", "space_group": "P-62m", "property": "relaxed structure and formation energy", "method": {"name": "r²SCAN", "program": "dft", "known_error": "On alloys and other crystals with few anions or none in our tests, it missed measured formation enthalpies by 0.05 eV per atom and volumes by 1.5% on average. Its competing phases and elements may have used any of our builds. Put on one zero, their energies agreed within 0.13 meV per atom in nine of ten, but about one magnetic run in fifty ended in another state."}, "notes": ["A learned potential took the relaxation's first steps, and DFT finished it. No distortion of lower symmetry was looked for, except any that an order of spins or orbitals brings, so the crystal may be unstable against one.", "The hull is built from a list of measured and predicted phases of these elements, in the same method. Most of those were relaxed by a learned potential and then loosely by DFT, which in a few left the potential's cell as it was.", "In our tests the cohesive energies of 22 transition metals missed by 0.4 eV per atom on average, and a compound carries its elements' errors in proportion.", "The states at the Fermi level are averaged over about 0.1 eV.", "The formation energy is relative to ω-Zr (lower in r²SCAN than its usual form), fcc Al and diamond Si.", "Our list of phases has no other structure of this formula, so none was compared."], "values": {"formation_energy_eV_per_atom": -0.682, "energy_above_hull_meV_per_atom": 71, "cohesive_energy_eV_per_atom": 5.33, "band_gap_eV": 0.0, "states_at_fermi_level_per_eV_per_atom": 0.48, "unenhanced_sommerfeld_coefficient_mJ_per_K2_per_mol_of_atoms": 1.13, "density_g_per_cm3": 4.8, "volume_Å3_per_atom": 17.76, "magnetic_order": "none", "dimensions_of_bonding": 3, "is_polar": false, "nearest_neighbours_Å": {"Al–Si": 2.53, "Zr–Si": 2.79}, "neighbours": {"Zr": "4 Si at 2.79 Å, 6 Al (4 at 2.91 and 2 at 3.10 Å) and 4 Zr at 3.55 Å", "Al": "2 Si at 2.53 Å (97° apart), 2 Al at 2.80 Å and 6 Zr (4 at 2.91 and 2 at 3.10 Å)", "Si": "3 Al at 2.53 Å and 6 Zr at 2.79 Å"}, "shortest_distances_of_other_pairs_Å": {"Si–Si": 3.79}, "lowest_mixture_of_other_formulas": [{"formula": "ZrAl3", "space_group": "I4/mmm", "share_of_atoms": 0.5, "formation_energy_eV_per_atom": -0.525, "structure_is_from": "the Materials Project"}, {"formula": "ZrSi", "space_group": "Cmcm", "share_of_atoms": 0.5, "formation_energy_eV_per_atom": -0.98, "structure_is_from": "the Materials Project"}], "energy_above_that_mixture_meV_per_atom": 71}, "structure": {"cell": {"a": 6.583, "c": 3.787}, "sites": [["Zr", "3f", 0.3824, 0, 0], ["Al", "3g", 0.7546, 0, 0.5], ["Si", "2d", "1/3", "2/3", 0.5]], "relaxed_in": "r²SCAN", "before_relaxation": {"source": "a calculated one from the Alexandria database", "space_group": "P-62m", "cell": {"a": 6.609, "c": 3.793}, "sites": [["Zr", "3f", 0.3831, 0, 0], ["Al", "3g", 0.7553, 0, 0.5], ["Si", "2d", "1/3", "2/3", 0.5]]}}, "notes_on_the_results": {"notes": ["No lower state came from starting with parallel or opposed spins."]}, "run_times": {"relaxation_and_ground_state": ["The learned potential PET-MAD, first guess at the structure, which DFT may not use (8 atoms): 10 s on 4 vCPUs (Intel Xeon).", "r²SCAN single point, 11 runs: from 5 s (8 atoms, 270 k-points, light settings) to 15 s (8 atoms, 243 k-points, spin-polarised, light settings) on 4 vCPUs (AMD EPYC), summing to 1.9 min.", "r²SCAN single point, 3 runs (16 atoms, spin-polarised, light settings): from 10 s (180 k-points) to 12 s (162 k-points) on 16 vCPUs (AMD EPYC), summing to 32 s.", "r²SCAN relaxation (8 atoms, 360 k-points, 8 steps): 20 s on 4 vCPUs (AMD EPYC).", "r²SCAN single point with band energies (8 atoms, 396 k-points, bands at 144 k-points): 12 s on 4 vCPUs (AMD EPYC).", "Together these used 19 vCPU-minutes."]}}